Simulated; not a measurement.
{"formula": "Rb2Cr2O7", "space_group": "C2/c", "property": "large polarons", "method": {"name": "r²SCAN, by Fröhlich's model and Feynman's solution of it, from the band masses, the Born charges and the vibrations at Γ", "program": "dft", "known_error": "In our tests on six simple semiconductors and halides, the electrons' coupling lay within 20% of the value that follows from measurements in five (listed by Devreese, arXiv:cond-mat/0004497) and was half of it in CuCl (whose measured phonon we took from memory), and holes, edges of d or f bands and compounds of Pb, Bi or Po weren't tested."}, "notes": ["Masses are in electron masses, at the polar phonons' energy from each band edge, and α is the Fröhlich coupling. The model leaves out short-range forces, which can trap a carrier whatever its α.", "Here k is in the reciprocal vectors of the cell that is given.", "The remaining notes are on the crystal's structure and ground state.", "In a chromate or an alkali metal's vanadate, the gap in r²SCAN can be too wide, as four were by 15 to 23% in our tests."], "structure": {"cell": {"a": 13.326, "b": 7.605, "c": 7.712, "beta": 91.57}, "sites": [["Rb", "8f", 0.1461, 0.1453, 0.3516], ["Cr", "8f", 0.101, 0.3289, 0.859], ["O", "4e", 0, 0.5632, 0.25], ["O", "8f", 0.0585, 0.2016, 0.0073], ["O", "8f", 0.1583, 0.2093, 0.7203], ["O", "8f", 0.1763, 0.4737, 0.9397]], "relaxed_in": "r²SCAN", "starting_structure": "a measured one from the Crystallography Open Database"}, "values": {"electron_frohlich_coupling": null, "electron_polaron_binding_meV": null, "electron_polaron_mass_m_e": null, "hole_frohlich_coupling": 22.3, "hole_polaron_binding_meV": null, "hole_polaron_mass_m_e": null, "mean_longitudinal_polar_phonon_meV": 24}, "ground_state": {"method": "r²SCAN", "program": "dft", "energy_above_hull_meV_per_atom": 0, "magnetic_order": "none"}, "notes_on_the_results": {"notes": ["ε∞ is 2.76 and ε₀ is 6.25, and 1/ε∞ − 1/ε₀, as a mean over directions, is 0.201. The longitudinal polar modes that screen most lie between 9 and 128 meV. One mean stands for them only roughly.", "Electrons, at Γ: the conductivity mass is 12, and α uses ⟨√m⟩² = 13. Summed over the polar modes, α is 19.23, and with a mean phonon of 24 meV the length √(ħ/2mω) is 3.5 Å. The polaron is bound by 1020 meV, and its mass is 49000. With the band's anisotropy, the coupling adds to the polaron's mass, to first order, as α = 26.88 would in a round band. By direction and band, the masses run from about 4.1 to 100 or more, so one mass stands for them only roughly. The polaron's binding and mass are unsure, since so strongly coupled a carrier may well trap itself and hop, which a large polaron's model doesn't describe. Many carriers would lie further from the edge than the band was followed, so the conductivity mass and the polaron's mass are rough. None of these numbers for the electrons counts as a value, since in some directions their band turns back short of the energy at which its mass is fitted, so that the fitted masses jump from one direction to the next, and since in r²SCAN another valley at a point near k = (0, 0.52, 0), or a flat stretch of the band, lies within 0.05 eV of their edge, and the model leaves that out.", "Holes, at a point near k = (0.08, 0.44, 0.17): the conductivity mass is 14, and α uses ⟨√m⟩² = 18. Summed over the polar modes, α is 22.31, and with a mean phonon of 25 meV the length √(ħ/2mω) is 3.0 Å. The polaron is bound by 1370 meV, and its mass is 94000. With the band's anisotropy, the coupling adds to the polaron's mass, to first order, as α = 28.65 would in a round band. By direction and band, the masses run from about 4.9 to 77 or more, so one mass stands for them only roughly. The polaron's binding and mass count as no value, since so strongly coupled a carrier may well trap itself and hop, which a large polaron's model doesn't describe.", "Each band within 0.12 eV of an edge is calculated out to 0.4 Å⁻¹ from it, and interpolated smoothly between the calculated directions. The conductivity mass is from the carriers' mean squared speed in those bands, by Boltzmann's weights. Their kT is set to two fifths of the phonons' energy, so that a parabolic band's current would be carried at that energy.", "For the coupling and the range of masses, a band is taken as a parabola in each direction, which understates α and the polaron's mass where it flattens further out. Where it doesn't reach the phonons' energy, the parabola is fitted where it comes nearest to that, and is rough. In the coupling, a split-off band counts by its Boltzmann factor at 300 K, or is left out if it's over 0.04 eV away and flat in some direction. A polaron's mass is the conductivity mass times the factor that Feynman's whole solution gives for the ellipsoid that best fits its band."]}, "run_times": {"this_property": ["r²SCAN DFPT Γ-point phonons, permittivity and Born charges with their ground state (22 atoms, 3×3×3 k-mesh, further k-points of its own for the field's response): 5.9 min on 4 vCPUs (Intel Xeon Platinum 8175M).", "r²SCAN single point with band energies, 2 runs (22 atoms, 3×3×3 k-mesh): 22 s (bands at 105 k-points) and 39 s (bands at 393 k-points) on 16 vCPUs (AMD EPYC).", "r²SCAN single point with band energies, 3 runs (22 atoms, 3×3×3 k-mesh): from 9 s (bands at 1 k-point) to 18 s (bands at 15 k-points) on 4 vCPUs (AMD EPYC), summing to 45 s.", "Together these used 43 vCPU-minutes."]}}